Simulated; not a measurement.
{"reaction": "Rh(hfac)(CO)2 → Rh(hfac)(CO) + CO", "what": "Loss of CO from dicarbonyl(hexafluoroacetylacetonato)rhodium as a neutral molecule, in the gas", "ligands": {"hfac": "hexafluoroacetylacetonato", "CO": "carbonyl"}, "about": "Each species is calculated as one uncharged molecule in vacuum, in its lowest form found, whatever its form in a real solid, liquid or vapour. Molecules are chosen to fill series, and some have never been made.", "series": ["Loss of CO from Rh(CO)2Z as a neutral molecule, in the gas"], "method": {"program": "The DFT code, in Gaussian basis sets, with all electrons and scalar relativity (X2C).", "structures": "Shapes, conformers and spins were searched with the learned potential OrbMol-v2. The lowest few of each spin were then relaxed in PBE0-D3(BJ), which also gave the harmonic vibrations. That used x2c-TZVPPall on C and H, and the energies' basis on other atoms.", "energies": "Single points on those structures, each with a search for lower electronic states, in x2c-TZVPPall (quadruple zeta from K on) with added diffuse functions, and with no counterpoise correction. Open shells are unrestricted, and so is a singlet where that lowers it. Each species has the spin that is lowest in ωB97M-V, which is the main method. ωB97M(2) is a double hybrid. Its second-order term can fail badly for a partly filled d shell, above all in the first row.", "CCSD(T)": "On restricted Hartree–Fock orbitals, in x2c-TZVPPall, plus MP2's change on going to x2c-QZVPPall with added diffuse functions. Hf to Hg instead have cc-pwCVTZ-PP and cc-pwCVQZ-PP, with core potentials. The valence is correlated, with any shells just under it, and the rest is frozen. It isn't extrapolated to a complete basis.", "thermal_terms": "An ideal gas at 1 bar, of rigid rotors with PBE0-D3(BJ)'s unscaled harmonic vibrations. The entropy of modes under about 100 cm⁻¹ is damped by Grimme's formula. Only one conformer counts, so entropies and free energies of floppy molecules are rough. All the methods share these terms, and the spin–orbit shift.", "charges_and_bond_orders": "Intrinsic charges and spin populations come from the DFT code's own form of intrinsic atomic orbitals, and bond orders are Wiberg–Mayer indices in similar orbitals.", "spin_orbit_coupling": "Its shift is that of self-consistent two-component PBE0, in a triple-zeta basis with spin–orbit core potentials on heavy atoms. A light degenerate radical has its first-order lowering instead, and a free F, Cl or Br atom has its hydride's shift plus that lowering (an atom's from the DFT code's built-in PBE atom)."}, "check_against_measurements": "This reaction counts as unchecked, as the check had too few cases like it. On 25 measured binding enthalpies of neutral ligands (mostly CO on transition metals, and amines and ethers on group 13), ωB97M-V is off by a mean of 13 kJ/mol (12%), and misses the marks that were set beforehand.", "check_of_the_search": "Of 139 random reactions that were searched again, with 2.5 times the effort and other random starts, 0 of 263 species and 2 of 32 saddles came out over 4 kJ/mol lower. The largest fall in a barrier was 41 kJ/mol (13%). The reaction enthalpies moved by a mean of 0.1 kJ/mol (0.04%). That leaves out 1 whose repeat hadn't ended.", "products_less_reactants": {"enthalpy_at_298_K_kJ_per_mol": {"ωB97M-V": 200.3, "PBE0-D3(BJ)": 227.3, "r²SCAN-D4": 242.6, "ωB97M(2)": 225.4, "CCSD(T)": 220.6}, "agreement": "The 5 values agree on its sign. They span 42 kJ/mol, or 21% of ωB97M-V's.", "its_parts_kJ_per_mol": {"ωB97M-V electronic energy": 208.3, "spin–orbit shift": -0.7, "PBE0-D3(BJ) zero-point energy": -10.0, "heating to 298 K": 2.6}, "PBE0-D3(BJ)_entropy_at_298_K_J_per_mol_K": 162, "ωB97M-V_Gibbs_energy_at_1_bar_kJ_per_mol": {"298 K": 152, "500 K": 118, "700 K": 84}, "D3(BJ)_dispersion's_part_of_PBE0's_value_kJ_per_mol": 7.0}, "the_broken_bond_in_PBE0-D3(BJ)": {"ligand": "CO", "distances_Å": {"Rh–C": 1.841}, "bond_order": 1.02, "relaxed_force_constant_N_per_m": 329, "ligand's_intrinsic_charge_e": 0.04, "ligand's_Bader_charge_e": -0.04, "electronic_energy_to_part_the_unrelaxed_fragments_kJ_per_mol": 242, "their_relaxation_afterwards_kJ_per_mol": {"the rest": -6, "the ligand": -1}}, "ceilings_on_the_rate": {"method": "A rough ceiling, as no path was searched: the equilibrium constant, times the rate at which the two products would rejoin if every collision of hard spheres 5 Å across did so, and at most kT/h. A barrier to rejoining, a change of spin or the need to line up makes the real rate lower, perhaps by powers of ten. It's the forward rate alone, in the high-pressure limit, so a small molecule at a reactor's pressure can be far slower, and a surface far faster. The rates aren't checked against measurements, and an error of 10 kJ/mol changes one 8-fold at 300 °C. The methods share their entropies, whose error can be tenfold too, and isn't in the spread.", "200 °C": {"log10_of_the_rate_per_s": {"ωB97M-V": -3.6, "PBE0-D3(BJ)": -6.6, "r²SCAN-D4": -8.3, "ωB97M(2)": -6.4, "CCSD(T)": -5.9}, "spread_across_methods_in_powers_of_ten": 4.7, "in_ωB97M-V": {"set_by": "the products' parting", "ΔH_kJ_per_mol": 199, "log10_of_the_prefactor_of_exp(−ΔH/RT)_per_s": 18.3}}, "300 °C": {"log10_of_the_rate_per_s": {"ωB97M-V": 0.2, "PBE0-D3(BJ)": -2.3, "r²SCAN-D4": -3.7, "ωB97M(2)": -2.1, "CCSD(T)": -1.6}, "spread_across_methods_in_powers_of_ten": 3.9, "in_ωB97M-V": {"set_by": "the products' parting", "ΔH_kJ_per_mol": 198, "log10_of_the_prefactor_of_exp(−ΔH/RT)_per_s": 18.3}}, "400 °C": {"log10_of_the_rate_per_s": {"ωB97M-V": 2.9, "PBE0-D3(BJ)": 0.8, "r²SCAN-D4": -0.4, "ωB97M(2)": 1.0, "CCSD(T)": 1.3}, "spread_across_methods_in_powers_of_ten": 3.3, "in_ωB97M-V": {"set_by": "the products' parting", "ΔH_kJ_per_mol": 197, "log10_of_the_prefactor_of_exp(−ΔH/RT)_per_s": 18.2}}}, "species": [{"species": "Rh(hfac)(CO)2", "name": "dicarbonyl(hexafluoroacetylacetonato)rhodium", "formula": "C7HF6O4Rh", "spin": "singlet", "spins_tried": ["singlet", "triplet"], "starts_relaxed": {"by the learned potential": 30, "by DFT, until clearly higher": 5}, "in_PBE0-D3(BJ)": {"bonds_to_the_centre": [{"ligand": "hfac", "count": 1, "binds": "by 2 of its 2 possible donor atoms", "distances_Å": {"Rh–O": [2.036, 2.036]}, "sum_of_those_bonds'_orders": 0.6, "ligand's_intrinsic_charge_e": -0.57}, {"ligand": "CO", "count": 2, "distances_Å": {"Rh–C": 1.841}, "bond_order": 1.02, "relaxed_force_constant_N_per_m": 329, "ligand's_intrinsic_charge_e": 0.04}], "angles_degrees": {"C–Rh–C": [89], "C–Rh–O": [91, 180], "O–Rh–O": [89]}, "centre's_charge_e": {"intrinsic": 0.5, "Bader": 0.74}, "dipole_moment_D": 0.53, "highest_filled_level_eV": -7.58, "orbital_gap_eV": 4.64, "zero_point_energy_kJ_per_mol": 224.3, "entropy_at_298_K_J_per_mol_K": 555, "strongest_harmonic_infrared_bands_[cm⁻¹,km/mol]": [[1204, 490], [1243, 483], [1281, 441], [2137, 807], [2197, 750]], "atoms_Å": "Rh 0.000 0.000 0.000; F 0.792 -4.846 -2.098; C 0.132 -3.695 -2.230; F -1.172 -3.964 -2.213; F 0.436 -3.181 -3.420; C 0.477 -2.690 -1.120; O -0.146 -1.608 -1.240; C 1.396 -3.058 -0.145; C 1.756 -2.201 0.888; C 2.780 -2.684 1.926; F 3.209 -3.922 1.682; F 3.838 -1.876 1.934; F 2.237 -2.670 3.142; O 1.353 -1.035 1.114; H 1.843 -4.036 -0.192; C 0.132 1.455 1.120; O 0.215 2.350 1.812; C -1.224 0.937 -1.007; O -1.978 1.513 -1.628"}}, {"species": "Rh(hfac)(CO)", "name": "carbonyl(hexafluoroacetylacetonato)rhodium", "formula": "C6HF6O3Rh", "spin": "singlet", "spins_tried": ["singlet", "triplet"], "electronic_energies_of_other_low_spins_over_this_one_kJ_per_mol": {"triplet": {"ωB97M-V": 35.9, "PBE0-D3(BJ)": 34.4, "r²SCAN-D4": 37.2, "ωB97M(2)": 53.4}}, "starts_relaxed": {"by the learned potential": 82, "by DFT, until clearly higher": 6}, "in_PBE0-D3(BJ)": {"bonds_to_the_centre": [{"ligand": "hfac", "count": 1, "binds": "by 2 of its 2 possible donor atoms", "distances_Å": {"Rh–O": [1.97, 1.99]}, "sum_of_those_bonds'_orders": 0.89, "ligand's_intrinsic_charge_e": -0.5}, {"ligand": "CO", "count": 1, "distances_Å": {"Rh–C": 1.835}, "bond_order": 1.11, "relaxed_force_constant_N_per_m": 325, "ligand's_intrinsic_charge_e": -0.03}], "angles_degrees": {"C–Rh–O": [90, 176], "O–Rh–O": [93]}, "centre's_charge_e": {"intrinsic": 0.53, "Bader": 0.73}, "dipole_moment_D": 1.18, "highest_filled_level_eV": -7.0, "orbital_gap_eV": 3.78, "zero_point_energy_kJ_per_mol": 200.9, "entropy_at_298_K_J_per_mol_K": 520, "strongest_harmonic_infrared_bands_[cm⁻¹,km/mol]": [[1204, 500], [1229, 191], [1242, 447], [1280, 450], [2131, 987]], "atoms_Å": "Rh 0.000 0.000 0.000; F -2.289 -2.779 3.804; C -1.883 -2.808 2.535; F -2.939 -3.084 1.772; F -1.006 -3.801 2.407; C -1.247 -1.481 2.097; O -0.862 -1.526 0.899; C -1.171 -0.438 3.013; C -0.616 0.797 2.707; C -0.576 1.888 3.783; F -1.254 2.959 3.373; F 0.683 2.257 4.014; F -1.104 1.482 4.937; O -0.116 1.161 1.612; H -1.562 -0.598 4.004; C 0.160 -0.982 -1.541; O 0.265 -1.585 -2.502"}}, {"species": "CO", "name": "carbon monoxide", "formula": "CO", "smiles": "[C-]#[O+]", "spin": "singlet"}], "run_times": ["search over shapes, conformers and spins, with the learned potential OrbMol-v2, 3 runs (2 to 19 atoms): 11 to 195 s each on 4 vCPUs (AMD EPYC, Intel Xeon).", "PBE0-D3(BJ) relaxations and vibrations, in the DFT code (19 atoms): 836 s on 16 vCPUs (AMD EPYC).", "single points in four functionals, with PBE0's charges and bond orders, in the DFT code (19 atoms): 452 s on 16 vCPUs (AMD EPYC).", "PBE0-D3(BJ) relaxations and vibrations, in the DFT code (17 atoms): 4,180 s on 8 vCPUs (AMD EPYC).", "single points in four functionals, with PBE0's charges and bond orders, in the DFT code, 2 runs (17 atoms): 524 to 4,101 s each on 8 vCPUs (AMD EPYC, Intel Xeon).", "PBE0-D3(BJ) relaxations and vibrations, in the DFT code (2 atoms): 6 s on 4 vCPUs (AMD EPYC).", "single points in four functionals, with PBE0's charges and bond orders, in the DFT code (2 atoms): 9 s on 4 vCPUs (AMD EPYC).", "PBE0 single points without and with spin–orbit coupling, in the DFT code, 2 runs (17 to 19 atoms): 35 to 71 s each on 8 vCPUs (AMD EPYC).", "CCSD(T) in a triple-zeta basis, and MP2 in a quadruple-zeta one, in the DFT code, 2 runs (17 to 19 atoms): 59 to 63 s each on one H200.", "PBE0 single points without and with spin–orbit coupling, in the DFT code (2 atoms): 3 s on 4 vCPUs (AMD EPYC).", "CCSD(T) in a triple-zeta basis, and MP2 in a quadruple-zeta one, in the DFT code (2 atoms): 3 s on 4 vCPUs (AMD EPYC).", "PBE0-D3(BJ) single points of the two unrelaxed fragments, in the DFT code (17 atoms): 164 s on 8 vCPUs (Intel Xeon)."]}